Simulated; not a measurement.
{"material": "amorphous SiO₂/largely crystalline HfO₂ with an oxide layer of 50% Ba and 50% V", "family": "dipole layers between amorphous silica and largely crystalline hafnia", "design": {"dopant": "Ba", "codopant": "V", "share": 50}, "added_cations_1e14_per_cm2": {"Ba": 3.63, "V": 3.63}, "method": "Learned potentials made this structure. NEP89 quenched the two films, and PET-MAD relaxed them, and then, with every mass set to 25 u, melted the middle of the stack at 5000 K, held it at 3200 K for 4.5 ps, cooled it to 1400 K in 9 ps and then to 100 K, and relaxed it. r²SCAN at 500 eV (PAW, Γ point, dipole correction) then relaxed it for up to 12 steps, towards 0.12 eV/Å. Atoms tagged 0 stayed where the potentials put them, and those tagged 2 moved as one body. The undoped stacks' and crystalline oxides' values were calculated beforehand in the DFT code, with the same PAW files. A threshold shift is the vacuum step of a blank, which is the same stack with a layer of HfO₂, less this stack's.", "check_against_measurements": "This method missed its check: for six elements, differences between mean shifts were 0.32 V off, where 0.25 was allowed and predicting no change gives 0.44. That supports a large change's direction, and not its size. The other quantities are unchecked. No measured shift was compared for Ba. No measured shift was compared for V.", "limits": "There is no silicon channel, gate metal or fixed charge, and the layer was put at the interface by hand. The potentials have no explicit long-range electrostatics. PET-MAD's energies favour large dipoles more than r²SCAN's do, so it probably exaggerates differences between layers. The slab's free faces can set its gap. The melt's height is fixed by an assumed volume for each oxide, which the added thickness mostly repeats.", "note": "This is one small glass. Its step scatters from glass to glass by 0.6 to 1.2 V, depending on the layer, so only the mean of many is a prediction. A state's shares are as the DFT code divides it among the atoms, and another division would give other shares.", "zero_of_the_shifts": "The blank only adds HfO₂ to HfO₂, which should shift nothing, yet its vacuum step lies 0.26 ± 0.05 V from that of the stack with no layer, for an unknown cause. So the zero of these shifts is unsure by about that much, and those from the blank were mostly more negative than the measured ones.", "threshold_shift_of_all_cells_V": {"mean": -0.621, "standard_error": 0.083, "cells": 127, "mean_from_the_stack_with_no_layer": -0.362}, "r2SCAN": {"vacuum_step_hafnia_less_silica_eV": -0.453, "slab_gap_eV": 2.669, "highest_filled_state_shares": {"Si": 0.0, "O": 0.95, "Hf": 0.05, "Ba": 0.0, "V": 0.0}, "lowest_empty_state_shares": {"Si": 0.01, "O": 0.24, "Hf": 0.02, "Ba": 0.01, "V": 0.72}, "threshold_shift_V": -0.509, "largest_force_left_eV_per_angstrom": 0.098, "dopants": {"Ba": {"effective_coordination_number": 4.68, "oxygen_bond_angstrom": 2.648, "share_of_its_oxygens_on_Si": 0.37, "share_of_its_oxygens_on_Hf": 0.58}, "V": {"effective_coordination_number": 3.75, "oxygen_bond_angstrom": 1.705, "share_of_its_oxygens_on_Si": 0.33, "share_of_its_oxygens_on_Hf": 0.27}}, "Si_O_Si_bridges": 42, "oxygens_on_one_Si": 12, "O_O_bonds": 0}, "structure_from_the_learned_potentials": {"cell_angstrom": [10.5, 10.5, 30.0], "elements": "Si O Si O O Si Si O Si O O O O Si O Si O O O O Si O Si O O Si Si Si O O O O Si O O Si O O O Si O O O Si O Si O O O O O O O Si Si O O O O O O O Si Si Si O Si O O Si O O Hf Hf Hf Hf Hf O O O Hf Hf O Hf Hf O O O O O O Hf O O O O O O Hf Hf O Hf O O O O O O Hf O O O Hf O Hf O Hf Hf O O O O O Hf O Hf O O O O O Hf Hf O Hf Hf O O O O O O O O O O O Ba O O V O Ba O V Ba O O O V Ba O O O O V", "tags": "1111001010010000000001011110000101010010101000101011001100011111111100112221222221112211211212121111121211121212221211212212121212211221211121221111111111111111111111", "positions_angstrom": [[7.123, 4.804, 9.129], [4.519, 0.119, 14.487], [3.732, 7.036, 12.626], [9.563, 9.142, 12.205], [0.617, 8.298, 5.794], [5.634, 7.336, 8.475], [5.702, 0.489, 13.52], [6.863, 6.361, 8.924], [9.122, 8.194, 10.984], [8.092, 10.269, 7.87], [0.619, 5.64, 5.93], [5.156, 9.932, 10.4], [3.835, 1.949, 5.304], [0.667, 4.243, 6.76], [4.625, 6.351, 7.649], [8.202, 0.136, 6.276], [4.425, 3.103, 7.545], [7.179, 9.641, 5.464], [0.771, 4.534, 8.358], [8.822, 2.155, 8.504], [4.677, 1.736, 8.384], [5.777, 4.32, 9.968], [8.435, 2.931, 7.138], [2.486, 8.982, 9.585], [2.248, 6.466, 12.94], [4.368, 4.772, 10.715], [3.873, 1.985, 11.466], [1.352, 7.004, 6.39], [7.817, 1.752, 6.153], [5.42, 7.312, 5.302], [9.778, 3.491, 6.438], [10.273, 8.365, 9.831], [3.579, 0.453, 5.947], [6.77, 1.403, 14.329], [2.006, 3.444, 6.327], [3.91, 8.844, 10.373], [9.753, 10.49, 5.796], [1.272, 7.04, 8.023], [4.737, 7.633, 9.739], [5.799, 8.831, 5.869], [3.534, 8.469, 11.895], [2.869, 7.014, 5.841], [2.526, 1.468, 12.169], [7.788, 0.97, 8.919], [6.238, 1.427, 8.708], [0.658, 9.84, 6.292], [8.428, 4.608, 10.091], [2.009, 0.063, 5.737], [1.323, 3.203, 10.545], [0.725, 9.852, 7.901], [7.686, 0.585, 10.502], [7.583, 8.59, 10.547], [3.978, 0.544, 7.525], [3.627, 3.347, 6.15], [9.601, 5.267, 11.083], [3.94, 1.815, 9.842], [5.976, 8.555, 7.462], [4.214, 4.76, 5.551], [7.401, 4.099, 7.661], [10.43, 5.984, 14.377], [0.56, 5.687, 10.511], [5.215, 1.47, 12.253], [3.469, 5.931, 16.794], [1.511, 4.594, 9.774], [6.687, 9.863, 11.039], [4.6, 6.017, 11.724], [1.072, 8.525, 8.862], [4.898, 5.584, 16.07], [4.566, 9.791, 5.386], [4.319, 6.324, 6.046], [8.982, 6.685, 11.537], [3.084, 5.029, 9.746], [6.837, 4.399, 23.166], [9.424, 2.646, 24.264], [4.174, 9.648, 24.257], [2.525, 4.171, 19.429], [9.427, 9.646, 24.262], [8.278, 0.9, 24.69], [5.428, 6.147, 22.681], [2.706, 6.148, 22.877], [1.59, 4.399, 23.168], [5.604, 6.191, 20.54], [3.413, 7.365, 17.549], [10.356, 2.545, 20.509], [9.424, 6.145, 24.264], [5.468, 4.402, 24.641], [9.207, 0.659, 20.326], [6.646, 5.93, 18.899], [0.218, 7.901, 24.63], [3.704, 9.946, 19.624], [6.509, 2.865, 19.008], [1.591, 7.9, 23.161], [1.44, 7.972, 21.067], [8.276, 4.399, 24.692], [1.684, 6.138, 19.258], [0.217, 4.394, 24.638], [2.303, 6.081, 15.649], [1.268, 0.89, 20.992], [2.592, 8.026, 19.357], [2.359, 0.848, 18.949], [3.696, 2.313, 19.544], [6.84, 7.894, 23.162], [1.184, 9.537, 18.91], [2.704, 2.651, 22.881], [6.267, 0.955, 20.938], [3.204, 4.552, 17.569], [4.268, 7.656, 20.327], [0.179, 2.641, 22.682], [5.326, 2.82, 20.571], [7.958, 6.145, 22.87], [6.658, 7.899, 21.087], [5.425, 2.657, 22.681], [6.841, 0.899, 23.163], [2.703, 9.65, 22.869], [10.478, 9.612, 20.598], [5.467, 0.9, 24.629], [8.02, 4.431, 19.364], [5.506, 9.51, 20.482], [8.278, 7.892, 24.69], [9.334, 4.387, 20.899], [7.953, 2.651, 22.876], [3.027, 7.903, 24.688], [9.835, 4.134, 12.197], [4.174, 2.65, 24.267], [1.315, 4.29, 21.05], [1.588, 0.899, 23.163], [2.835, 0.801, 17.101], [3.027, 0.897, 24.688], [6.749, 1.438, 16.937], [0.176, 9.65, 22.677], [5.468, 7.899, 24.633], [7.682, 1.083, 18.804], [0.905, 2.677, 12.395], [3.027, 4.402, 24.698], [4.176, 6.15, 24.266], [10.481, 6.138, 20.445], [5.426, 9.645, 22.674], [6.72, 9.768, 18.968], [9.015, 2.725, 18.943], [6.687, 4.405, 21.073], [0.183, 6.144, 22.684], [4.198, 4.653, 20.447], [0.218, 0.894, 24.636], [7.95, 9.646, 22.88], [4.001, 3.59, 11.744], [6.876, 7.533, 15.589], [8.69, 10.161, 14.717], [2.798, 9.258, 15.52], [8.942, 2.374, 15.525], [0.804, 10.044, 14.14], [1.433, 5.524, 14.226], [6.659, 5.391, 13.942], [8.218, 7.895, 17.832], [1.206, 2.634, 18.993], [8.113, 1.046, 15.875], [4.537, 2.411, 16.199], [8.86, 0.278, 17.318], [4.529, 7.364, 13.994], [9.495, 7.938, 20.268], [9.85, 10.309, 13.48], [7.488, 3.251, 12.776], [1.593, 3.811, 13.911], [6.525, 9.846, 12.646], [9.889, 1.41, 12.748], [9.41, 5.745, 18.76], [5.862, 6.489, 14.864]]}, "structure_after_r2SCAN": {"cell_angstrom": [10.5, 10.5, 30.0], "elements": "Si O Si O O Si Si O Si O O O O Si O Si O O O O Si O Si O O Si Si Si O O O O Si O O Si O O O Si O O O Si O Si O O O O O O O Si Si O O O O O O O Si Si Si O Si O O Si O O Hf Hf Hf Hf Hf O O O Hf Hf O Hf Hf O O O O O O Hf O O O O O O Hf Hf O Hf O O O O O O Hf O O O Hf O Hf O Hf Hf O O O O O Hf O Hf O O O O O Hf Hf O Hf Hf O O O O O O O O O O O Ba O O V O Ba O V Ba O O O V Ba O O O O V", "tags": "1111001010010000000001011110000101010010101000101011001100011111111100112221222221112211211212121111121211121212221211212212121212211221211121221111111111111111111111", "positions_angstrom": [[7.122, 4.8, 9.13], [4.449, -0.036, 14.473], [3.842, 6.97, 12.661], [9.533, 9.106, 12.194], [0.617, 8.298, 5.794], [5.634, 7.336, 8.475], [5.665, 0.378, 13.566], [6.863, 6.361, 8.924], [9.106, 8.144, 10.977], [8.092, 10.269, 7.87], [0.619, 5.64, 5.93], [5.144, 9.916, 10.423], [3.835, 1.949, 5.304], [0.667, 4.243, 6.76], [4.625, 6.351, 7.649], [8.202, 0.136, 6.276], [4.425, 3.103, 7.545], [7.179, 9.641, 5.464], [0.771, 4.534, 8.358], [8.822, 2.155, 8.504], [4.677, 1.736, 8.384], [5.769, 4.295, 9.922], [8.435, 2.931, 7.138], [2.457, 8.961, 9.646], [2.385, 6.36, 13.028], [4.395, 4.736, 10.717], [3.931, 1.957, 11.492], [1.352, 7.004, 6.39], [7.817, 1.752, 6.153], [5.42, 7.312, 5.302], [9.778, 3.491, 6.438], [10.25, 8.329, 9.817], [3.579, 0.453, 5.947], [6.734, 1.191, 14.473], [2.006, 3.444, 6.327], [3.902, 8.819, 10.408], [9.753, 10.49, 5.796], [1.272, 7.04, 8.023], [4.719, 7.633, 9.722], [5.799, 8.831, 5.869], [3.59, 8.395, 11.932], [2.869, 7.014, 5.841], [2.568, 1.422, 12.151], [7.788, 0.97, 8.919], [6.238, 1.427, 8.708], [0.658, 9.84, 6.292], [8.438, 4.591, 10.062], [2.009, 0.063, 5.737], [1.34, 3.138, 10.498], [0.725, 9.852, 7.901], [7.684, 0.557, 10.496], [7.572, 8.556, 10.537], [3.978, 0.544, 7.525], [3.627, 3.347, 6.15], [9.597, 5.209, 11.08], [3.986, 1.807, 9.861], [5.976, 8.555, 7.462], [4.214, 4.76, 5.551], [7.401, 4.099, 7.661], [10.46, 5.92, 14.241], [0.574, 5.632, 10.545], [5.243, 1.442, 12.333], [3.347, 5.652, 16.911], [1.519, 4.554, 9.775], [6.685, 9.832, 11.042], [4.687, 5.984, 11.705], [1.063, 8.519, 8.872], [4.742, 5.348, 16.098], [4.566, 9.791, 5.386], [4.319, 6.324, 6.046], [8.984, 6.634, 11.534], [3.09, 5.001, 9.773], [6.805, 4.034, 23.356], [9.393, 2.281, 24.455], [4.142, 9.283, 24.448], [2.513, 3.83, 19.589], [9.395, 9.281, 24.452], [8.246, 0.534, 24.88], [5.396, 5.782, 22.872], [2.674, 5.783, 23.068], [1.559, 4.034, 23.359], [5.589, 5.826, 20.732], [3.343, 7.07, 17.69], [10.36, 2.184, 20.693], [9.392, 5.78, 24.454], [5.436, 4.037, 24.831], [9.201, 0.274, 20.456], [6.632, 5.55, 19.086], [0.186, 7.536, 24.821], [3.688, 9.598, 19.829], [6.489, 2.492, 19.174], [1.559, 7.534, 23.351], [1.437, 7.617, 21.249], [8.244, 4.034, 24.883], [1.673, 5.788, 19.454], [0.185, 4.029, 24.829], [2.159, 5.864, 15.788], [1.251, 0.535, 21.174], [2.574, 7.686, 19.536], [2.356, 0.494, 19.133], [3.69, 1.973, 19.691], [6.808, 7.529, 23.353], [1.174, 9.194, 19.091], [2.672, 2.286, 23.071], [6.242, 0.594, 21.127], [3.128, 4.266, 17.695], [4.278, 7.29, 20.437], [0.147, 2.276, 22.873], [5.313, 2.453, 20.75], [7.926, 5.78, 23.061], [6.637, 7.537, 21.267], [5.393, 2.292, 22.872], [6.809, 0.534, 23.353], [2.672, 9.284, 23.06], [10.473, 9.249, 20.792], [5.435, 0.535, 24.82], [8.015, 4.063, 19.566], [5.499, 9.151, 20.67], [8.246, 7.527, 24.88], [9.32, 4.024, 21.099], [7.921, 2.286, 23.066], [2.995, 7.538, 24.878], [9.84, 4.034, 12.155], [4.142, 2.285, 24.458], [1.308, 3.919, 21.221], [1.556, 0.534, 23.354], [2.862, 0.464, 17.283], [2.995, 0.532, 24.879], [6.701, 1.066, 17.081], [0.144, 9.285, 22.867], [5.436, 7.534, 24.824], [7.678, 0.734, 18.956], [0.943, 2.604, 12.355], [2.995, 4.037, 24.888], [4.144, 5.784, 24.457], [10.476, 5.773, 20.642], [5.395, 9.28, 22.865], [6.71, 9.429, 19.141], [9.007, 2.365, 19.132], [6.669, 4.028, 21.256], [0.151, 5.779, 22.874], [4.188, 4.292, 20.598], [0.186, 0.529, 24.827], [7.918, 9.281, 23.071], [4.038, 3.564, 11.76], [6.816, 7.238, 15.839], [8.787, 10.043, 14.77], [2.844, 9.026, 15.651], [8.825, 2.205, 15.744], [0.887, 9.748, 14.129], [1.462, 5.426, 14.234], [6.658, 5.155, 14.122], [8.177, 7.508, 18.097], [1.197, 2.278, 19.168], [8.085, 0.802, 16.02], [4.526, 2.142, 16.421], [8.86, 0.001, 17.419], [4.652, 7.253, 14.036], [9.486, 7.574, 20.478], [9.938, 10.159, 13.533], [7.651, 3.06, 13.066], [1.598, 3.728, 13.873], [6.518, 9.789, 12.646], [10.014, 1.304, 12.886], [9.41, 5.373, 18.958], [5.825, 6.259, 15.001]]}, "run_times": ["melt and quench of 2 cells with the learned potential PET-MAD, 64 runs (166 atoms): 2,913 to 5,235 s each on 4 vCPUs (AMD EPYC, Intel Xeon).", "r²SCAN relaxation, 128 runs (166 atoms): 122 to 1,188 s each on 16 vCPUs (AMD EPYC, Intel Xeon).", "HSE06 single point, 4 runs (166 atoms): 581 to 1,053 s each on 16 vCPUs (AMD EPYC)."]}